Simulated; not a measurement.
{"formula": "Cs2InSbI6", "space_group": "R-3", "property": "Mössbauer parameters", "of": {"nucleus": "121Sb"}, "method": {"name": "r²SCAN+rVV10", "program": "dft", "known_error": "In our tests its isomer shifts missed 16 measured ones by 0.5 mm/s on average, and its quadrupole couplings missed 83 measured ones of various elements, three of them Sb's, by 10% in the median."}, "notes": ["The parameters are for atoms at rest. Velocities are for the γ ray of 37.13 keV. The coupling is eQVzz, for the ground level's tabulated quadrupole moment Q of −543 mb (Stone, IAEA, INDC(NDS)-0833, 2021).", "The isomer shift is against InSb, from the density at the nucleus by a straight line that is fitted to the measured shifts of 16 sites. In our tests that line put InSb itself at +0.47 mm/s, and not at zero. How well it ranks similar crystals hasn't been tested.", "Spin–orbit coupling is left out, which can move the gradients at and beside In, Sb and I. In our tests it moved some heavy elements' by next to nothing, and Bi's in Bi₂Se₃ by over half.", "The remaining notes are on the crystal's structure and ground state.", "The ground state's two gaps alone don't show whether spin–orbit coupling has inverted the bands."], "caution": "The crystal's structure or ground state is in some doubt; see the notes after the results.", "values": {"sites": {"Sb": {"isomer_shift_mm_per_s": -7.48, "quadrupole_coupling_mm_per_s": null}}}, "structure": {"cell": {"a": 8.705, "c": 20.978}, "sites": [["Cs", "6c", 0, 0, 0.2498], ["In", "3a", 0, 0, 0], ["Sb", "3b", 0, 0, 0.5], ["I", "18f", 0.0075, 0.4674, 0.249]], "relaxed_in": "r²SCAN+rVV10", "starting_structure": "a calculated one from the Alexandria database"}, "ground_state": {"method": "r²SCAN+rVV10", "program": "dft", "energy_above_hull_meV_per_atom": 65, "magnetic_order": "none"}, "notes_on_the_results": {"notes": ["At Sb the calculation gives a quadrupole coupling eQVzz of +0.01 mm/s, from Vzz = −0.024 along c and η = 0 (a coarser mesh of k-points changes it by 0.02 mm/s), with Vzz in 10²¹ V/m². The mesh changes the quadrupole coupling by more than its size, so it isn't given as a value.", "By Löwdin's projections, Sb's valence shell holds 1.95 s and 2.55 p electrons, of which the p orbital along the axis of Vzz holds 0.85 electrons, and the two across it 0.85 each on average. These counts move charge from anions to cations, so they compare only between sites with like neighbours, and to about 0.03 electron. In our tests an imbalance of under 0.2 electron followed the gradient poorly. In a few test crystals an s electron was worth about −19 mm/s of shift, and a p electron +1.", "The remaining notes are on the crystal's structure and ground state.", "The ground state's bands, in r²SCAN+rVV10, touch or overlap only slightly, and that functional can close a real gap."]}, "run_times": {"this_property": ["r²SCAN+rVV10 single point with electric field gradients, 2 runs (10 atoms): 23 s (432 k-points) and 71 s (10×10×10 k-mesh) on 16 vCPUs (Intel Xeon).", "r²SCAN+rVV10 single point (10 atoms, 6×6×6 k-mesh): 19 s on 16 vCPUs (Intel Xeon).", "Together these used 30 vCPU-minutes."]}}